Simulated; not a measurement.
{"formula": "AgCuCdSiTe4", "space_group": "I-4", "property": "point defect", "of": {"defect": "Pm on Cd's site"}, "method": {"name": "DD-RSH-CAM supercell at one k-point, with the atoms held where r²SCAN+rVV10 left them after a search in PBEsol, and corrected for its size, with the 4f electrons of Pm held in the core, as many as Pm³⁺ has", "program": "VASP 6.6.1, with our DFT code for the band gap and the permittivities, and pydefect 0.10.1 for the correction", "known_error": "This sort of defect wasn't checked systematically, but donors' levels deeper than 0.1 eV were 0.4 eV from measured ones on average, and anion vacancies' 0.2 eV; any level at which the 4f shell of Pm gains or loses an electron is missing, and so is any charge that needs one."}, "notes": ["Charges from +1 to −1 were calculated, in a supercell of 48 atoms whose images lie 11.5 Å apart. There, at one mean-value k-point, away from Γ, VASP relaxed nine defect structures with PBEsol, and then, with r²SCAN+rVV10, the best at each charge that the defect held. A relaxation stops, often at its first step in the second functional, once it is predicted to gain under 4 meV more in the first or 8 meV in the second, and that gain is counted. One that runs out of steps may have up to 50 meV left. The size correction (after Kumagai and Oba) uses a static permittivity of 11.9 to 12.7 by axis.", "The 4f electrons of Pm are held in the core, so any band edge, level or trapping that they would bring is left out.", "Only the nearest neighbours are listed, so longer bonds may be left out.", "The remaining notes are on the crystal's structure and ground state.", "r²SCAN+rVV10 puts Cu's and Ag's filled d levels too high, so such a compound's gap is typically 0.6 to 1.1 eV too narrow, and can close.", "With spin–orbit coupling a gap in r²SCAN+rVV10 is usually too narrow, so it needn't be nearer the real one than the gap without."], "values": {"host_band_gap_eV": 1.38, "stable_charges": [1, 0], "transition_levels": [{"charges": "+1/0", "above_valence_band_eV": 1.19, "below_conduction_band_eV": 0.19}]}, "structure": {"cell": {"a": 6.231, "c": 12.021}, "sites": [["Ag", "2a", 0, 0, 0], ["Cu", "2b", 0, 0, 0.5], ["Cd", "2c", 0, 0.5, 0.25], ["Si", "2d", 0, 0.5, 0.75], ["Te", "8g", 0.2151, 0.2581, 0.6214]], "relaxed_in": "r²SCAN+rVV10", "starting_structure": "a calculated one from the Open Quantum Materials Database"}, "ground_state": {"method": "r²SCAN+rVV10", "program": "our DFT code", "energy_above_hull_meV_per_atom": 12, "magnetic_order": "none"}, "notes_on_the_results": {"notes": ["VASP then ran DD-RSH-CAM on three of the defect's structures and on the perfect cell, with the atoms held. Those are the states that were stable in r²SCAN or might become so, and the hybrid hasn't tested any other charge. The valence-band top is the perfect cell's highest level, moved by r²SCAN's step from its k-point to the true top, and the gap of 1.4 eV is DD-RSH-CAM's by our DFT code. These values leave out spin–orbit coupling, which narrows the ground state's gap by 0.18 eV. DD-RSH-CAM's share of exact exchange falls from 100% at short range to 10% at long range, which is the inverse of the crystal's electronic permittivity, and is half way between at 0.4 Å. In our tests DD-RSH-CAM gives Cu₂O its measured gap, but makes those of CuCl, CuBr and CuI 0.5 to 0.8 eV too wide.", "As the Fermi level rises through the gap, the defect's charge goes from +1 to 0. (+1/0) lies 1.19 eV above the valence-band top and 0.19 eV below the conduction-band bottom. No negative state was found to be stable in the gap (though the crossing (0/−1) lies only 0.06 eV inside the conduction band).", "Counting from the valence-band top, the study from r²SCAN+rVV10's energies, in HSE06's gap of 1.2 eV, has (+1/0) at 1.11 eV. That puts (+1/0) 0.05 eV below HSE06's conduction-band bottom.", "At a charge of +1, it has 4 Te at 3.03 Å, where Cd had 4 Te at 2.85 Å. At a charge of 0, with one unpaired electron and 63% of the atoms' spin on one Pm, it has 4 Te at 3.01 Å, where Cd had 4 Te at 2.85 Å."]}, "run_times": {"this_property": ["Our DFT code, r²SCAN DFPT permittivity and Born charges with their ground state (8 atoms, 200 k-points, further k-points of its own for the field's response): 80 s on 16 vCPUs (AMD EPYC).", "Our DFT code, RPA@r²SCAN dielectric matrix at one q-point with its ground state (8 atoms, 4 k-points, 973 empty bands, 150 eV screening cutoff): 29 s on 16 vCPUs (AMD EPYC).", "Our DFT code, DD-RSH-CAM single point (8 atoms, 75 k-points): 91 s on 16 vCPUs (AMD EPYC).", "Our DFT code, DD-RSH-CAM's screened stand-in single point with band energies (8 atoms, 75 k-points, bands at 1 k-point): 1.9 min on 16 vCPUs (AMD EPYC).", "Our DFT code, r²SCAN single point, 2 runs (8 atoms): 13 s (36 k-points) and 16 s (200 k-points) on 4 vCPUs.", "Our DFT code, r²SCAN single point with band energies, 3 runs (8 atoms): from 21 s (5×5×5 k-mesh, bands at 3 k-points) to 62 s (5×5×5 k-mesh, bands at 87 k-points) on 4 vCPUs (Intel Xeon), summing to 1.8 min.", "Our DFT code, HSE06 single point with band energies (8 atoms, 75 k-points, bands at 1 k-point): 65 s on 16 vCPUs (AMD EPYC).", "Our DFT code, HSE06 single point (8 atoms, 75 k-points): 52 s on 16 vCPUs (AMD EPYC).", "Our DFT code, r²SCAN DFPT Γ-point phonons, permittivity and Born charges with their ground state (8 atoms, 200 k-points, further k-points of its own for the field's response): 1.9 min on 16 vCPUs (AMD EPYC).", "pydefect, finite-size charge corrections, 11 runs: 2 to 3 s each on 4 vCPUs, summing to 29 s.", "Its runs, timed or not, include those on the perfect crystal, and the semilocal search for the defect's structures."]}}